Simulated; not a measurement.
{"material": "amorphous SiO₂/largely crystalline HfO₂ with an oxide layer of 50% Al and 50% B", "family": "dipole layers between amorphous silica and largely crystalline hafnia", "design": {"dopant": "Al", "codopant": "B", "share": 50}, "added_cations_1e14_per_cm2": {"Al": 3.63, "B": 3.63}, "method": "Learned potentials made this structure. NEP89 quenched the two films, and PET-MAD relaxed them, and then, with every mass set to 25 u, melted the middle of the stack at 5000 K, held it at 3200 K for 4.5 ps, cooled it to 1400 K in 9 ps and then to 100 K, and relaxed it. r²SCAN at 500 eV (PAW, Γ point, dipole correction) then relaxed it for up to 12 steps, towards 0.12 eV/Å. Atoms tagged 0 stayed where the potentials put them, and those tagged 2 moved as one body. The undoped stacks' and crystalline oxides' values were calculated beforehand in the DFT code, with the same PAW files. A threshold shift is the vacuum step of a blank, which is the same stack with a layer of HfO₂, less this stack's.", "check_against_measurements": "This method missed its check: for six elements, differences between mean shifts were 0.32 V off, where 0.25 was allowed and predicting no change gives 0.44. That supports a large change's direction, and not its size. The other quantities are unchecked. Measured with Al alone, in other stacks: +40 mV for each 10¹⁴/cm² (Suarez-Segovia et al., IEEE Electron Device Letters), and +0.12 V for 0.56 nm of its oxide (Zheng et al., IEEE Transactions on Electron Devices, 2022). No measured shift was compared for B.", "limits": "There is no silicon channel, gate metal or fixed charge, and the layer was put at the interface by hand. The potentials have no explicit long-range electrostatics. PET-MAD's energies favour large dipoles more than r²SCAN's do, so it probably exaggerates differences between layers. The slab's free faces can set its gap. The melt's height is fixed by an assumed volume for each oxide, which the added thickness mostly repeats.", "note": "This is one small glass. Its step scatters from glass to glass by 0.6 to 1.2 V, depending on the layer, so only the mean of many is a prediction. A state's shares are as the DFT code divides it among the atoms, and another division would give other shares.", "zero_of_the_shifts": "The blank only adds HfO₂ to HfO₂, which should shift nothing, yet its vacuum step lies 0.26 ± 0.05 V from that of the stack with no layer, for an unknown cause. So the zero of these shifts is unsure by about that much, and those from the blank were mostly more negative than the measured ones.", "threshold_shift_of_all_cells_V": {"mean": 0.003, "standard_error": 0.094, "cells": 128, "mean_from_the_stack_with_no_layer": 0.268}, "r2SCAN": {"vacuum_step_hafnia_less_silica_eV": -1.922, "slab_gap_eV": 3.712, "highest_filled_state_shares": {"O": 0.94, "Si": 0.02, "Hf": 0.01, "Al": 0.01, "B": 0.02}, "lowest_empty_state_shares": {"O": 0.38, "Si": 0.0, "Hf": 0.62, "Al": 0.0, "B": 0.0}, "threshold_shift_V": 0.954, "largest_force_left_eV_per_angstrom": 0.081, "dopants": {"Al": {"effective_coordination_number": 4.1, "oxygen_bond_angstrom": 1.819, "share_of_its_oxygens_on_Si": 0.21, "share_of_its_oxygens_on_Hf": 0.64}, "B": {"effective_coordination_number": 2.95, "oxygen_bond_angstrom": 1.377, "share_of_its_oxygens_on_Si": 0.36, "share_of_its_oxygens_on_Hf": 0.36}}, "Si_O_Si_bridges": 42, "oxygens_on_one_Si": 12, "O_O_bonds": 0}, "structure_from_the_learned_potentials": {"cell_angstrom": [10.5, 10.5, 29.0], "elements": "O O O Si O O Si O O Si Si Si O O Si Si O Si O Si O Si Si Si O O Si O Si O O O Si Si O O Si O O Si O O Si O O O O O O O O O O Si O Si Si O O Si O O O O O O O O Si O O O O Hf Hf O O O O O O O O Hf Hf O O Hf O O O Hf O O O O Hf Hf O O O O Hf O Hf O O O Hf O Hf Hf O O O O O Hf Hf Hf O O O Hf Hf O O Hf O Hf O O O Hf O Hf O O O O Hf O Hf O O O O O O O Al Al B Al B O O Al B O B O O O", "tags": "01101111001111000100001000001101110101111011110100001100111001111000101021211221222121121211111111222211122221221211122112212211122222112112221111111111111111111111", "positions_angstrom": [[9.99, 1.163, 5.569], [6.608, 1.46, 11.059], [6.621, 9.026, 14.704], [6.334, 0.602, 7.359], [10.236, 8.468, 9.519], [10.119, 7.084, 13.999], [7.357, 7.306, 11.441], [0.399, 9.081, 11.851], [8.33, 4.993, 8.061], [7.31, 4.896, 9.326], [10.182, 1.939, 9.478], [4.917, 7.787, 10.186], [8.615, 10.158, 10.811], [10.49, 3.098, 10.516], [10.016, 8.405, 7.95], [2.273, 7.023, 7.179], [2.165, 5.665, 6.281], [9.916, 8.43, 12.999], [5.89, 4.426, 8.645], [10.462, 2.546, 6.358], [2.137, 4.033, 8.35], [7.879, 7.685, 6.136], [4.343, 5.067, 11.336], [8.198, 4.75, 6.445], [9.816, 9.944, 7.449], [5.176, 10.099, 6.807], [4.969, 8.501, 7.029], [7.59, 0.715, 6.34], [6.674, 3.021, 11.538], [7.582, 6.284, 10.192], [8.616, 7.689, 7.573], [5.239, 3.771, 11.645], [0.191, 4.412, 11.449], [10.179, 9.714, 10.548], [2.608, 6.528, 8.704], [7.577, 3.816, 10.489], [9.007, 10.452, 6.124], [1.196, 4.035, 12.633], [3.09, 4.522, 10.544], [7.64, 0.69, 10.047], [2.05, 7.595, 13.471], [3.49, 7.952, 6.584], [6.012, 7.648, 14.125], [8.692, 7.95, 12.053], [8.586, 1.795, 9.393], [5.895, 4.133, 14.861], [8.546, 9.016, 5.372], [9.388, 5.05, 12.179], [6.987, 0.029, 8.724], [0.841, 7.789, 7.228], [8.214, 6.169, 5.602], [1.482, 3.083, 5.997], [5.038, 6.171, 10.361], [2.165, 0.064, 15.728], [6.249, 7.796, 6.291], [5.566, 3.624, 7.246], [2.099, 5.182, 9.481], [5.987, 6.436, 15.256], [0.396, 0.557, 9.988], [2.477, 4.132, 6.765], [10.492, 2.224, 7.941], [7.212, 3.178, 13.081], [6.273, 8.4, 10.876], [3.638, 8.12, 11.188], [6.688, 6.796, 12.874], [5.664, 2.043, 7.559], [4.088, 3.887, 6.618], [4.992, 8.235, 8.618], [3.444, 7.464, 12.706], [6.736, 4.058, 6.198], [0.752, 5.486, 10.317], [9.41, 3.754, 6.015], [3.581, 0.41, 21.614], [9.014, 3.858, 19.491], [2.168, 5.667, 22.099], [1.67, 10.413, 14.186], [2.9, 6.086, 15.71], [8.789, 2.168, 23.579], [8.791, 9.164, 23.58], [2.401, 5.57, 19.985], [1.053, 0.417, 21.814], [6.304, 3.918, 21.814], [0.731, 9.168, 23.626], [1.378, 7.256, 15.328], [10.085, 0.416, 23.206], [10.228, 5.615, 19.666], [10.316, 7.612, 18.11], [2.169, 9.167, 22.099], [2.499, 9.126, 20.048], [8.79, 5.668, 23.581], [0.029, 0.339, 18.395], [6.491, 2.348, 18.11], [7.57, 2.433, 19.878], [3.798, 0.026, 15.717], [7.792, 5.723, 19.96], [1.539, 9.094, 16.328], [3.759, 7.214, 19.569], [3.679, 4.306, 15.964], [8.832, 7.411, 21.622], [3.539, 9.165, 23.572], [8.833, 0.412, 21.623], [0.73, 2.168, 23.627], [1.161, 9.117, 18.492], [0.18, 5.857, 16.358], [1.082, 5.696, 18.226], [6.305, 0.419, 21.814], [3.58, 3.914, 21.616], [1.052, 3.917, 21.811], [4.832, 7.417, 23.201], [10.12, 3.942, 14.813], [7.421, 9.168, 22.107], [2.167, 2.168, 22.099], [7.447, 8.94, 19.767], [5.978, 2.167, 23.627], [4.885, 5.668, 19.293], [8.072, 5.245, 15.111], [2.662, 0.284, 18.158], [4.832, 0.416, 23.199], [10.085, 3.916, 23.205], [1.182, 2.008, 18.238], [2.532, 4.113, 17.754], [1.054, 7.416, 21.813], [6.306, 7.418, 21.816], [3.862, 3.956, 19.359], [4.832, 3.917, 23.2], [5.979, 5.666, 23.628], [2.388, 7.328, 18.103], [5.65, 0.252, 15.175], [4.539, 8.159, 13.69], [7.419, 2.168, 22.106], [3.538, 2.165, 23.57], [3.539, 5.668, 23.571], [0.732, 5.666, 23.626], [10.085, 7.416, 23.205], [1.405, 1.379, 16.317], [9.017, 7.362, 19.618], [3.582, 7.413, 21.614], [2.437, 2.197, 19.891], [10.205, 9.141, 20.117], [8.83, 3.915, 21.623], [7.42, 5.668, 22.108], [5.979, 9.169, 23.627], [3.995, 0.404, 19.558], [4.93, 2.231, 19.556], [0.091, 1.542, 13.633], [2.557, 3.267, 14.873], [6.657, 1.18, 16.51], [6.049, 0.218, 18.799], [10.228, 2.196, 19.907], [5.033, 8.856, 19.479], [9.447, 4.343, 16.416], [9.427, 5.34, 13.875], [0.354, 0.265, 13.89], [9.928, 0.424, 20.117], [6.703, 5.286, 15.063], [5.504, 1.898, 14.09], [3.877, 5.876, 12.659], [0.985, 3.025, 14.044], [6.27, 9.473, 19.291], [4.995, 3.583, 17.46], [6.221, 3.027, 14.018], [9.874, 9.731, 13.986], [8.064, 3.752, 17.566], [0.011, 3.747, 17.832]]}, "structure_after_r2SCAN": {"cell_angstrom": [10.5, 10.5, 29.0], "elements": "O O O Si O O Si O O Si Si Si O O Si Si O Si O Si O Si Si Si O O Si O Si O O O Si Si O O Si O O Si O O Si O O O O O O O O O O Si O Si Si O O Si O O O O O O O O Si O O O O Hf Hf O O O O O O O O Hf Hf O O Hf O O O Hf O O O O Hf Hf O O O O Hf O Hf O O O Hf O Hf Hf O O O O O Hf Hf Hf O O O Hf Hf O O Hf O Hf O O O Hf O Hf O O O O Hf O Hf O O O O O O O Al Al B Al B O O Al B O B O O O", "tags": "01101111001111000100001000001101110101111011110100001100111001111000101021211221222121121211111111222211122221221211122112212211122222112112221111111111111111111111", "positions_angstrom": [[9.99, 1.163, 5.569], [6.642, 1.416, 11.066], [6.829, 8.967, 14.62], [6.334, 0.602, 7.359], [10.229, 8.421, 9.518], [10.291, 6.93, 13.938], [7.46, 7.273, 11.438], [0.486, 9.021, 11.808], [8.33, 4.993, 8.061], [7.31, 4.896, 9.326], [10.228, 1.887, 9.471], [5.009, 7.787, 10.184], [8.652, 10.112, 10.819], [10.583, 3.024, 10.519], [10.016, 8.405, 7.95], [2.273, 7.023, 7.179], [2.165, 5.665, 6.281], [10.079, 8.312, 12.985], [5.89, 4.426, 8.645], [10.462, 2.546, 6.358], [2.137, 4.033, 8.35], [7.879, 7.685, 6.136], [4.417, 5.055, 11.312], [8.198, 4.75, 6.445], [9.816, 9.944, 7.449], [5.176, 10.099, 6.807], [4.969, 8.501, 7.029], [7.59, 0.715, 6.34], [6.72, 2.986, 11.511], [7.665, 6.256, 10.193], [8.616, 7.689, 7.573], [5.292, 3.745, 11.634], [0.248, 4.348, 11.432], [10.213, 9.669, 10.54], [2.608, 6.528, 8.704], [7.599, 3.783, 10.449], [9.007, 10.452, 6.124], [1.268, 4.005, 12.622], [3.152, 4.54, 10.52], [7.671, 0.644, 10.052], [2.178, 7.575, 13.472], [3.49, 7.952, 6.584], [6.17, 7.589, 14.107], [8.79, 7.897, 12.094], [8.632, 1.75, 9.431], [6.031, 4.103, 14.834], [8.546, 9.016, 5.372], [9.434, 4.941, 12.165], [6.987, 0.029, 8.724], [0.841, 7.789, 7.228], [8.214, 6.169, 5.602], [1.482, 3.083, 5.997], [5.121, 6.165, 10.347], [2.366, -0.061, 15.667], [6.249, 7.796, 6.291], [5.566, 3.624, 7.246], [2.127, 5.177, 9.477], [6.195, 6.408, 15.265], [0.44, 0.495, 9.954], [2.477, 4.132, 6.765], [10.492, 2.224, 7.941], [7.302, 3.136, 13.038], [6.385, 8.376, 10.86], [3.766, 8.126, 11.224], [6.768, 6.727, 12.839], [5.664, 2.043, 7.559], [4.088, 3.887, 6.618], [4.992, 8.235, 8.618], [3.583, 7.446, 12.722], [6.736, 4.058, 6.198], [0.784, 5.45, 10.326], [9.41, 3.754, 6.015], [3.759, 0.237, 21.518], [9.181, 3.696, 19.408], [2.346, 5.494, 22.002], [1.922, 10.335, 14.111], [3.03, 5.902, 15.616], [8.967, 1.995, 23.482], [8.969, 8.991, 23.483], [2.576, 5.414, 19.888], [1.231, 0.244, 21.717], [6.482, 3.745, 21.718], [0.909, 8.995, 23.529], [1.526, 7.118, 15.291], [10.263, 0.243, 23.109], [10.405, 5.458, 19.596], [10.502, 7.444, 18.022], [2.347, 8.994, 22.003], [2.671, 8.948, 19.95], [8.968, 5.495, 23.484], [0.185, 0.176, 18.3], [6.658, 2.179, 18.033], [7.755, 2.254, 19.792], [4.0, -0.085, 15.707], [7.969, 5.546, 19.86], [1.734, 8.972, 16.253], [3.928, 7.057, 19.46], [3.811, 4.125, 15.878], [9.01, 7.238, 21.525], [3.717, 8.992, 23.476], [9.011, 0.239, 21.526], [0.909, 1.995, 23.53], [1.326, 8.961, 18.404], [0.315, 5.684, 16.286], [1.248, 5.532, 18.15], [6.483, 0.246, 21.717], [3.758, 3.741, 21.519], [1.23, 3.744, 21.714], [5.01, 7.244, 23.104], [10.236, 3.752, 14.766], [7.599, 8.995, 22.01], [2.345, 1.995, 22.002], [7.614, 8.784, 19.68], [6.157, 1.994, 23.531], [5.05, 5.507, 19.19], [8.23, 5.141, 15.089], [2.818, 0.134, 18.093], [5.01, 0.243, 23.103], [10.263, 3.743, 23.108], [1.346, 1.851, 18.167], [2.682, 3.938, 17.674], [1.232, 7.243, 21.716], [6.484, 7.245, 21.719], [4.037, 3.789, 19.267], [5.01, 3.744, 23.103], [6.157, 5.493, 23.531], [2.559, 7.165, 17.985], [5.818, 0.175, 15.075], [4.679, 8.102, 13.734], [7.597, 1.995, 22.009], [3.716, 1.992, 23.473], [3.718, 5.495, 23.474], [0.91, 5.493, 23.529], [10.263, 7.243, 23.108], [1.575, 1.235, 16.255], [9.181, 7.194, 19.518], [3.76, 7.24, 21.518], [2.62, 2.034, 19.806], [10.379, 8.978, 20.028], [9.008, 3.742, 21.526], [7.598, 5.495, 22.011], [6.157, 8.996, 23.53], [4.168, 0.246, 19.472], [5.113, 2.069, 19.501], [0.272, 1.385, 13.528], [2.696, 3.109, 14.77], [6.847, 1.046, 16.415], [6.226, 0.061, 18.697], [10.409, 2.021, 19.83], [5.202, 8.694, 19.383], [9.596, 4.192, 16.36], [9.588, 5.196, 13.854], [0.588, 0.13, 13.839], [10.074, 0.255, 20.009], [6.865, 5.234, 15.05], [5.595, 1.875, 14.083], [3.979, 5.856, 12.647], [1.111, 2.887, 13.962], [6.437, 9.318, 19.202], [5.137, 3.382, 17.381], [6.334, 2.989, 13.992], [10.145, 9.567, 14.028], [8.221, 3.582, 17.489], [0.163, 3.593, 17.772]]}, "run_times": ["melt and quench of 2 cells with the learned potential PET-MAD, 64 runs (164 atoms): 2,103 to 6,297 s each on 4 vCPUs (AMD EPYC, Intel Xeon).", "r²SCAN relaxation, 128 runs (164 atoms): 118 to 925 s each on 16 vCPUs (AMD EPYC, Intel Xeon).", "HSE06 single point, 4 runs (164 atoms): 369 to 558 s each on 16 vCPUs (AMD EPYC)."]}